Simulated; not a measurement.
{"formula": "BiSe2", "space_group": "C2/m", "property": "point defect", "of": {"defect": "P on Se's site", "site": ["Se", "4i", 0.3903, 0, 0.9299]}, "method": {"name": "r²SCAN+rVV10 supercell at one k-point, searched from several starting structures in PBEsol, corrected for its size, and set against HSE06's band edges", "program": "VASP 6.6.1, with our DFT code for the band edges and the permittivity, and pydefect 0.10.1 for the correction", "known_error": "Twenty-four acceptors' levels were 0.26 eV from measured ones on average, and mostly too deep; formation energies were 0.5 eV off for Schottky and Frenkel pairs, nearly all in halides, and a like calculation of neutral oxygen vacancies was 0.8 eV off."}, "notes": ["Charges from +3 to −1 were calculated, in a supercell of 48 atoms whose images lie 11.5 Å apart. There, at one mean-value k-point, away from Γ, VASP relaxed 19 defect structures with PBEsol, and then, with r²SCAN+rVV10, the best at each charge that the defect held. A relaxation stops, often at its first step in the second functional, once it is predicted to gain under 4 meV more in the first or 8 meV in the second, and that gain is counted. One that runs out of steps may have up to 50 meV left. The size correction (after Kumagai and Oba) uses a static permittivity of 13 to 93 by axis. Of two sites it is on the one that is lowest at a charge of −1, by 0.50 eV in PBEsol. Its other charges were started only there, and on another site its levels may differ.", "Only the nearest neighbours are listed, so longer bonds may be left out.", "The remaining notes are on the crystal's structure and ground state.", "The ground state's two gaps alone don't show whether spin–orbit coupling has inverted the bands.", "Without spin–orbit coupling, the gap in r²SCAN+rVV10 of a compound of Pb, Bi or Po can be far wider than the real one, as it is in PbTe and Bi₂Te₃.", "With spin–orbit coupling a gap in r²SCAN+rVV10 is usually too narrow, unless the bands are inverted, so it needn't be nearer the real one than the gap without."], "caution": "Some of these results are doubtful; see the notes after them.", "structure": {"cell": {"a": 11.213, "b": 4.103, "c": 8.035, "beta": 107.4}, "sites": [["Bi", "4i", 0.1013, 0, 0.3275], ["Se", "4i", 0.351, 0, 0.3911], ["Se", "4i", 0.3903, 0, 0.9299]], "relaxed_in": "r²SCAN+rVV10", "starting_structure": "a calculated one from the Alexandria database"}, "values": {"host_band_gap_eV": 1.03, "stable_charges": [3, -1], "transition_levels": [{"charges": "+3/-1", "above_valence_band_eV": 0.38, "below_conduction_band_eV": 0.65}], "formation_energy_with_fermi_level_at_valence_band_top_eV": {"+3": 0.48, "+2": 1.42, "+1": 1.59, "-1": 2.0}, "formation_energy_with_fermi_level_in_mid_gap_eV": 1.48, "growth_for_these_energies": {"favours_the_defect": "most", "chemical_potentials_from_elements_at_0_K_eV": {"P": -0.42, "Se": 0.0}, "in_equilibrium_with": ["the phases into which the crystal would decompose, in its place", "elemental Se", "solid Bi₂Se₃ from the Materials Project", "solid Bi₄(P₂Se₆)₃ from the Materials Project"]}}, "ground_state": {"method": "r²SCAN+rVV10", "program": "our DFT code", "energy_above_hull_meV_per_atom": 37, "magnetic_order": "none"}, "notes_on_the_results": {"notes": ["Aligned by the mean electrostatic potential, HSE06's valence-band top lies 0.18 eV below r²SCAN+rVV10's, and its conduction-band bottom 0.08 eV above r²SCAN+rVV10's, whose gap is 0.77 eV with the supercell's settings. These values leave out spin–orbit coupling, which narrows the ground state's gap by 0.50 eV. Unless it is said below, a deep level stays put while those edges move, so its depth changes by that edge's shift.", "The level (+3/−1) takes more than one electron at once (negative U), and there the charge +2 lies 0.57 eV higher, +1 lies 0.36 eV higher and 0 lies 0.17 eV higher with its hole self-trapped (and its self-interaction taken out).", "At a charge of −1, it has 1 Se at 2.30 Å and 2 Bi at 2.73 Å, where Se had 1 Se at 2.38 Å and 1 Bi at 2.93 Å. At a charge of +3, it has 3 Se at 2.23 to 2.40 Å, where Se had 1 Se at 2.38 Å, and lies 1.9 Å off the site, and one Se atom has moved 2.1 Å towards the defect's site.", "At a charge of +1 it or the atoms near it can rearrange, but the best such structure that was found misses being stable by 0.36 eV where it comes nearest: it has 2 Se at 2.30 to 2.38 Å and 1 Bi at 2.75 Å, where Se had 1 Se at 2.38 Å and 1 Bi at 2.93 Å, and lies 0.8 Å off the site, and 2 Se atoms have moved 1.0 to 1.1 Å towards the defect's site.", "These energies put the crystal 37 meV per atom above its competing phases of other formulas, so it is taken as level with them, which narrows the chemical potentials' range or fixes them.", "The following capture's numbers are only for information, and aren't settled, since one of its two states is never stable. At a charge of 0 the defect can capture an electron from the conduction-band bottom, which frees 0.82 eV. The atoms then move, by 4.9 amu^½ Å in mass-weighted distance, and give 0.35 eV to phonons, so the emission peaks at 0.47 eV. Of that relaxation, 0.10 eV is the correction for the cell's size, mostly for the ions' polarisation beyond it. The motion and its forces are only those within the cell. By the forces that set off that motion, the phonons' mean energy is 19 meV, and so the Huang–Rhys factor is 18. That makes the band 0.19 eV wide at half its height in the cold, and 0.33 eV at 300 K. The two states' parabolas cross 0.16 eV up, which is the classical barrier to capture without light. Any error in HSE06's gap passes into these energies. This capture is at the level (0/−1), 0.21 eV above the valence-band top and 0.82 eV below the conduction-band bottom. That isn't among the levels above, since the state at a charge of 0 misses being stable by 0.17 eV where it comes nearest. In that state the hole traps itself. 26% of its orbital is on one P, with 14% on one Bi and 24% in all on two Se, up to 5.7 Å away. The P's bond to Se, of 2.30 Å, shortens by 0.08 Å, and its 2 bonds to Bi, of 2.73 Å, lengthen by between 0.00 and 0.10 Å.", "With the Fermi level at the valence-band top, the formation energy is 1.79 eV at a charge of 0. By these runs that charge is never stable.", "The remaining notes are on the crystal's structure and ground state.", "The crystal's relaxation moved far from the starting structure.", "The crystal's relaxation began in space group P-1 with 6 atoms in the primitive cell, and ended within 0.03 Å of the higher symmetry of space group C2/m.", "Another structure of this formula, one from the Materials Project in space group C2/m too but with its atoms arranged differently, lies 22 meV per atom below the crystal."]}, "run_times": {"this_property": ["Our DFT code, r²SCAN single point, 2 runs (6 atoms): 9 s (64 k-points) and 16 s (216 k-points) on 4 vCPUs (AMD EPYC).", "Our DFT code, r²SCAN single point with band energies (6 atoms, 160 k-points, bands at 371 k-points): 13 s on 16 vCPUs (AMD EPYC).", "Our DFT code, r²SCAN single point with band energies, 4 runs (6 atoms, 160 k-points): from 15 s (bands at 45 k-points) to 19 s (bands at 15 k-points) on 4 vCPUs (AMD EPYC), summing to 71 s.", "Our DFT code, HSE06 single point with band energies (6 atoms, 105 k-points, bands at 8 k-points): 3.0 min on 16 vCPUs (AMD EPYC).", "Our DFT code, r²SCAN single point with band energies (6 atoms, 120 k-points, bands at 4 k-points): 11 s on 4 vCPUs (AMD EPYC).", "Our DFT code, r²SCAN DFPT Γ-point phonons, permittivity and Born charges with their ground state (6 atoms, 160 k-points, 972-point k-mesh for the density and further k-points of its own for the field's response): 88 s on 16 vCPUs (AMD EPYC).", "pydefect, finite-size charge corrections, 26 runs: 2 to 3 s each on 4 vCPUs, summing to 58 s.", "Its runs, timed or not, include those on the perfect crystal, and any on an element, but not those behind its hull of competing phases."]}}